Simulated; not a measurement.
{"formula": "V4Mn5Ga", "space_group": "P4/mmm", "property": "orbital make-up of the electronic states", "method": {"name": "r²SCAN, with Löwdin's projections of the states", "program": "our DFT code", "known_error": "In our tests on 61 crystals, our DFT code and VASP agreed within 0.05 eV on a centre and 1 point on a share nine times in ten, but another choice of orbitals often changes a share by 10 to 60% of itself, and typically moves a centre by 0.1 eV, or by 0.3 for an early metal's d and 0.7 for a metal's p."}, "notes": ["Our DFT code projects the states on free atoms' orbitals, made orthogonal by Löwdin's method, and our own script averages over energy, so counts and shares are approximate.", "A shell's centre is the mean energy of the middle 80% of its filled states, over all its element's atoms, and its marks are the means around their 10% and 90% points. Its count includes its share of the bonds, so a formally empty shell has one too.", "Energies are from the Fermi level, and states are counted down to −12 eV, or −17 for V 3d, Ga 4s and Ga 4p. A shell may have gaps between its marks, so its centre is a mean and needn't be a level. Weight in a distant band can pull a mark far out, and the centre too.", "Densities of states are of both spins, and are converged to about 5%, except beside narrow peaks and in dips. Those at the Fermi level are averaged over about 0.1 eV, so beside a steep edge they take in its tail.", "The rest of the states lies in shells that aren't named, such as most elements' outer s, or in no orbital, as between the atoms. Most metals' empty p shells aren't projected on, so their neighbours' counts and shares take in part of that weight.", "The remaining notes are on the crystal's structure and ground state.", "r²SCAN can give a metal moments that are too large, or that the real one lacks, and can choose the wrong order.", "r²SCAN's large moments on V or Mn made several metals' volumes over 5% too large in our tests."], "caution": "The crystal's structure or ground state is in some doubt; see the notes after the results.", "structure": {"cell": {"a": 3.069, "c": 14.541}, "sites": [["V", "2g", 0, 0, 0.1022], ["V", "2g", 0, 0, 0.3065], ["Mn", "1c", 0.5, 0.5, 0], ["Mn", "2h", 0.5, 0.5, 0.2012], ["Mn", "2h", 0.5, 0.5, 0.3987], ["Ga", "1b", 0, 0, 0.5]], "relaxed_in": "r²SCAN", "starting_structure": "a calculated one from the Alexandria database"}, "values": {"filled_shells": {"V 3d": {"electrons_per_atom": 3.9, "centre_eV": -1.87, "lower_mark_eV": -3.6, "upper_mark_eV": -0.6}, "Mn 3d": {"electrons_per_atom": 5.7, "centre_eV": -2.65, "lower_mark_eV": -3.9, "upper_mark_eV": -1.1}, "Ga 4s": {"electrons_per_atom": 1.2, "centre_eV": -7.5, "lower_mark_eV": -10.1, "upper_mark_eV": -3.0}, "Ga 4p": {"electrons_per_atom": 2.7, "centre_eV": -3.81, "lower_mark_eV": -7.6, "upper_mark_eV": -0.9}}, "states_at_the_fermi_level_per_eV_per_atom": 0.35, "mean_states_per_eV_per_atom_in_ranges_from_the_fermi_level": {"−1.5 to 0 eV": 0.88, "−0.3 to 0 eV": 0.49, "0 to 0.3 eV": 0.3, "0 to 1.5 eV": 0.7}, "shares_at_the_fermi_level_percent": {"V 3d": 40, "Mn 3d": 33, "Ga 4p": 6, "Ga 4s": 1, "the rest": 20}, "states_at_the_fermi_level_per_eV_per_atom_of_its_element": {"V 3d": 0.35, "Mn 3d": 0.23, "Ga 4s": 0.035, "Ga 4p": 0.21}}, "ground_state": {"method": "r²SCAN", "program": "our DFT code", "energy_above_hull_meV_per_atom": 16, "magnetic_order": "antiferromagnetic", "kind_of_order_is_decided_in_this_method": false}, "notes_on_the_results": {"notes": ["Within 1.5 eV of the Fermi level the density of states, per eV and atom and averaged over about 0.1 eV, is highest (1.71) at the upper end of that range. Within 1.5 eV of the Fermi level it is lowest (0.29) at +0.10 eV.", "The remaining notes are on the crystal's structure and ground state.", "The magnetic order is undecided, since the lowest states are too close to rank with confidence."]}, "run_times": {"this_property": ["Our DFT code, r²SCAN single point with density of states (20 atoms, 432 k-points, 1,323-point k-mesh for the density of states, spin-polarised): 75 s on 16 vCPUs (AMD EPYC)."]}}